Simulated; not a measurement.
{"formula": "Ca2MnZrO6", "space_group": "P2_1/c", "property": "Bader charges", "method": {"name": "r²SCAN+U (U = 1.7 eV on Mn), with Bader's analysis of the density", "program": "our DFT code", "known_error": "In our tests on over 100 crystals, our DFT code's and VASP's mean charges of an element differed by 0.01 e in the median, and by about 0.3 e at most, in perchlorates, where our DFT code's match a calculation with all the electrons."}, "notes": ["A Bader charge is not an oxidation state: in a salt it's usually smaller, and in an alloy it also counts how the atoms share the space.", "Our own script averages the atoms' charges, and gives any maximum of the density on a bond between two like atoms of a non-metal or metalloid to those atoms.", "The remaining notes are on the crystal's structure and ground state.", "In our tests on oxides, the gap in r²SCAN with a U missed measured ones by 0.5 eV on average, and was about as often too wide as too narrow.", "r²SCAN+U can choose the wrong magnetic order, or give one to a crystal that really has none."], "caution": "The crystal's structure or ground state is in some doubt; see the notes after the results.", "values": {"mean_charges_e": {"Ca": 1.6, "Mn": 2.04, "Zr": 2.61, "O": -1.31}, "mean_basin_volumes_Å3": {"Ca": 11.5, "Mn": 6.6, "Zr": 9.8, "O": 12.8}}, "structure": {"cell": {"a": 5.425, "b": 5.532, "c": 9.414, "beta": 124.82}, "sites": [["Ca", "4e", 0.2381, 0.0454, 0.749], ["Mn", "2a", 0, 0, 0], ["Zr", "2d", 0.5, 0, 0.5], ["O", "4e", 0.1495, 0.2181, 0.4552], ["O", "4e", 0.2372, 0.6978, 0.4557], ["O", "4e", 0.3231, 0.0241, 0.2384]], "relaxed_in": "r²SCAN+U (U = 1.7 eV on Mn)", "starting_structure": "a calculated one from the Alexandria database"}, "ground_state": {"method": "r²SCAN+U", "program": "our DFT code", "energy_above_hull_meV_per_atom": 3, "magnetic_order": "antiferromagnetic"}, "notes_on_the_results": {"notes": ["The remaining notes are on the crystal's structure and ground state.", "In rougher runs, whose k-points may differ, another magnetic order has nearly the lowest one's energy, and a gap in r²SCAN+U that is about 0.3 eV wider."]}, "run_times": {"this_property": ["Our DFT code, r²SCAN+U single point with Bader charges (20 atoms, 168 k-points, spin-polarised): 54 s on 16 vCPUs (AMD EPYC)."]}}